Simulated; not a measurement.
{"material": "amorphous SiO₂/largely crystalline HfO₂ with an oxide layer of 75% Eu and 25% Rb", "family": "dipole layers between amorphous silica and largely crystalline hafnia", "design": {"dopant": "Rb", "codopant": "Eu", "share": 75}, "added_cations_1e14_per_cm2": {"Eu": 5.44, "Rb": 1.81}, "method": "Learned potentials made this structure. NEP89 quenched the two films, and PET-MAD relaxed them, and then, with every mass set to 25 u, melted the middle of the stack at 5000 K, held it at 3200 K for 4.5 ps, cooled it to 1400 K in 9 ps and then to 100 K, and relaxed it. r²SCAN in VASP at 420 eV (PAW, Γ point, dipole correction) then relaxed it for up to 12 steps, towards 0.12 eV/Å. Atoms tagged 0 stayed where the potentials put them, and those tagged 2 moved as one body. A threshold shift is the vacuum step of a blank, which is the same stack with a layer of HfO₂, less this stack's. The learned potential is poor for open 4f shells, so it melted Y in place of Eu, and only the DFT relaxation tells the two apart. There Eu is trivalent, with its 4f electrons held in the core, so their levels are left out of the gap. Our DFT code has no PAW file of Eu, Gd or Yb with 4f in the core, so VASP calculated these cells. The undoped ones are our DFT code's.", "check_against_measurements": "This method missed its check: for six elements, differences between mean shifts were 0.32 V off, where 0.25 was allowed and predicting no change gives 0.44. That supports a large change's direction, and not its size. The other quantities are unchecked. No measured shift was compared for Eu. No measured shift was compared for Rb.", "limits": "There is no silicon channel, gate metal or fixed charge, and the layer was put at the interface by hand. The potentials have no explicit long-range electrostatics. PET-MAD's energies favour large dipoles more than r²SCAN's do, so it probably exaggerates differences between layers. The slab's free faces can set its gap. The melt's height is fixed by an assumed volume for each oxide, which the added thickness mostly repeats.", "note": "This is one small glass. Its step scatters from glass to glass by 0.6 to 1.2 V, depending on the layer, so only the mean of many is a prediction. A state's shares are of its weight inside VASP's PAW spheres, and another division would give other shares.", "zero_of_the_shifts": "The blank only adds HfO₂ to HfO₂, which should shift nothing, yet its vacuum step lies 0.26 ± 0.05 V from that of the stack with no layer, for an unknown cause. So the zero of these shifts is unsure by about that much, and those from the blank were mostly more negative than the measured ones.", "threshold_shift_of_all_cells_V": {"mean": -0.809, "standard_error": 0.083, "cells": 127, "mean_from_the_stack_with_no_layer": -0.547}, "r2SCAN": {"vacuum_step_hafnia_less_silica_eV": 2.125, "slab_gap_eV": 1.844, "highest_filled_state_shares": {"O": 0.81, "Si": 0.0, "Hf": 0.06, "Rb": 0.0, "Eu": 0.14}, "lowest_empty_state_shares": {"O": 0.61, "Si": 0.36, "Hf": 0.0, "Rb": 0.02, "Eu": 0.0}, "threshold_shift_V": -3.513, "largest_force_left_eV_per_angstrom": 0.116, "dopants": {"Eu": {"effective_coordination_number": 5.45, "oxygen_bond_angstrom": 2.304, "share_of_its_oxygens_on_Si": 0.33, "share_of_its_oxygens_on_Hf": 0.62}, "Rb": {"effective_coordination_number": 6.35, "oxygen_bond_angstrom": 2.967, "share_of_its_oxygens_on_Si": 0.93, "share_of_its_oxygens_on_Hf": 0.0}}, "Si_O_Si_bridges": 43, "oxygens_on_one_Si": 9, "O_O_bonds": 0}, "structure_from_the_learned_potentials": {"cell_angstrom": [10.5, 10.5, 29.0], "elements": "O O O Si O O Si Si O O O O O O Si O O Si Si O O O Si O O Si Si Si Si O O O Si Si O O O O O O O O O Si O Si O O O O O O Si Si Si O Si O Si O Si O O Si O Si Si O O O O O O O Hf O O O Hf O O O Hf O O O O Hf Hf Hf O Hf Hf Hf O Hf Hf O Hf O Hf Hf O O O Hf Hf O O O O O Hf O O O Hf O O O Hf Hf O Hf O Hf Hf O O O O O O O O O Hf O O O O O O O Rb Eu O Eu O O O Eu O O O Eu O Eu O O Rb Eu", "tags": "001010111011001110000110000011110101011110001100110011000111111100001100212122211211121222112121112111212212211112122212222121111112221122221212111111111111111111", "positions_angstrom": [[1.993, 1.491, 8.701], [4.124, 2.274, 7.304], [0.644, 9.796, 12.21], [9.264, 4.665, 5.78], [8.399, 9.211, 10.013], [5.684, 2.677, 5.273], [5.207, 8.993, 8.944], [4.534, 3.698, 10.78], [7.834, 1.17, 9.922], [8.797, 4.752, 7.335], [5.41, 7.37, 8.714], [1.046, 5.799, 9.563], [2.145, 7.383, 7.764], [10.11, 0.345, 8.457], [6.119, 6.103, 9.727], [9.342, 7.823, 11.833], [3.527, 3.557, 9.494], [0.971, 0.713, 7.694], [4.201, 2.12, 5.699], [4.209, 0.537, 5.336], [8.827, 8.846, 5.79], [5.746, 2.649, 10.509], [8.603, 0.013, 9.105], [0.707, 1.694, 6.411], [6.186, 9.282, 5.769], [2.077, 8.446, 6.532], [9.853, 7.606, 6.1], [4.667, 9.713, 6.157], [7.043, 1.896, 11.182], [6.604, 0.879, 12.326], [10.102, 4.807, 11.452], [6.676, 4.947, 8.692], [0.854, 7.152, 8.729], [0.967, 5.656, 11.228], [7.365, 2.613, 7.404], [7.215, 6.902, 10.55], [4.688, 10.034, 7.746], [1.11, 3.629, 13.52], [1.157, 7.085, 11.964], [0.681, 8.362, 9.832], [0.718, 4.124, 16.016], [10.065, 7.369, 7.726], [2.804, 2.816, 5.126], [7.881, 3.848, 8.321], [5.224, 9.567, 10.343], [9.442, 3.35, 11.078], [1.689, 9.894, 7.136], [1.978, 3.761, 7.402], [2.321, 4.97, 11.747], [5.212, 9.919, 14.05], [3.549, 8.567, 5.856], [7.71, 10.076, 7.793], [10.396, 4.157, 14.619], [2.676, 4.057, 13.054], [2.926, 2.761, 8.271], [8.186, 3.61, 5.107], [1.425, 3.113, 6.017], [9.47, 5.472, 14.659], [7.928, 8.226, 11.23], [6.977, 8.791, 12.376], [6.648, 10.078, 13.362], [8.918, 3.502, 9.486], [7.971, 3.088, 11.776], [0.335, 8.413, 11.499], [9.304, 6.249, 5.363], [7.235, 2.443, 5.781], [7.643, 9.903, 6.182], [7.726, 0.898, 5.491], [5.062, 5.274, 10.645], [3.802, 3.162, 12.131], [0.268, 4.088, 5.447], [0.856, 7.983, 5.548], [8.377, 4.794, 23.841], [6.965, 1.022, 16.73], [1.833, 3.042, 23.465], [6.951, 4.824, 16.814], [8.375, 1.295, 23.836], [0.362, 10.043, 22.079], [9.748, 8.292, 22.366], [9.6, 4.768, 20.246], [4.17, 9.882, 17.96], [0.36, 3.044, 22.077], [5.318, 1.294, 18.039], [2.203, 8.535, 15.966], [7.111, 7.972, 19.658], [3.084, 10.05, 21.881], [1.83, 8.303, 19.512], [1.834, 10.043, 23.467], [1.834, 6.541, 23.46], [7.084, 6.542, 23.468], [1.59, 1.231, 20.017], [8.222, 3.236, 19.811], [4.5, 8.294, 22.363], [2.791, 10.07, 19.627], [3.128, 8.295, 23.833], [8.197, 9.807, 19.849], [8.54, 6.553, 19.784], [4.258, 1.437, 16.356], [7.081, 3.042, 23.465], [7.96, 10.238, 14.332], [0.123, 1.211, 18.381], [5.616, 4.713, 18.403], [0.685, 1.294, 23.893], [9.718, 8.414, 16.168], [3.128, 4.792, 23.831], [9.748, 1.293, 22.365], [8.379, 10.0, 16.334], [5.937, 8.296, 23.893], [5.61, 3.042, 22.075], [4.296, 8.36, 20.198], [9.204, 1.305, 20.147], [1.484, 10.273, 17.921], [2.855, 3.009, 19.697], [3.086, 6.544, 21.877], [1.789, 6.484, 17.858], [5.612, 6.544, 22.078], [4.495, 1.292, 22.365], [0.687, 4.795, 23.891], [9.542, 8.263, 20.323], [8.336, 10.043, 21.882], [7.083, 10.043, 23.465], [9.746, 4.793, 22.366], [8.378, 8.293, 23.838], [5.577, 8.462, 18.444], [0.687, 8.29, 23.891], [2.973, 6.557, 19.582], [0.96, 8.314, 17.357], [6.595, 2.767, 18.756], [6.933, 8.437, 16.838], [6.454, 10.338, 19.07], [2.068, 1.146, 14.59], [8.334, 6.543, 21.882], [0.362, 6.542, 22.071], [5.936, 4.793, 23.89], [1.567, 2.734, 18.035], [4.364, 4.746, 20.213], [4.499, 4.792, 22.361], [5.934, 1.292, 23.891], [3.081, 3.038, 21.878], [3.127, 1.294, 23.841], [4.684, 6.578, 18.26], [8.332, 3.046, 21.881], [9.315, 9.983, 18.274], [5.614, 10.044, 22.072], [4.333, 5.604, 6.756], [3.508, 10.142, 15.467], [3.41, 4.299, 14.427], [0.466, 4.763, 18.144], [1.876, 4.797, 19.833], [7.123, 5.053, 19.718], [9.352, 3.052, 18.163], [2.686, 2.909, 15.972], [10.392, 2.135, 11.461], [9.356, 6.35, 17.967], [9.397, 2.865, 14.456], [8.306, 6.636, 16.096], [9.739, 1.06, 16.4], [0.162, 1.193, 13.491], [4.215, 1.322, 19.97], [4.139, 3.329, 18.029], [3.364, 0.31, 11.821], [8.136, 2.785, 16.328]]}, "structure_after_r2SCAN": {"cell_angstrom": [10.5, 10.5, 29.0], "elements": "O O O Si O O Si Si O O O O O O Si O O Si Si O O O Si O O Si Si Si Si O O O Si Si O O O O O O O O O Si O Si O O O O O O Si Si Si O Si O Si O Si O O Si O Si Si O O O O O O O Hf O O O Hf O O O Hf O O O O Hf Hf Hf O Hf Hf Hf O Hf Hf O Hf O Hf Hf O O O Hf Hf O O O O O Hf O O O Hf O O O Hf Hf O Hf O Hf Hf O O O O O O O O O Hf O O O O O O O Rb Eu O Eu O O O Eu O O O Eu O Eu O O Rb Eu", "tags": "001010111011001110000110000011110101011110001100110011000111111100001100212122211211121222112121112111212212211112122212222121111112221122221212111111111111111111", "positions_angstrom": [[1.993, 1.491, 8.701], [4.124, 2.274, 7.304], [0.841, 9.651, 12.231], [9.264, 4.665, 5.78], [8.538, 9.106, 9.908], [5.684, 2.677, 5.273], [5.212, 9.02, 8.958], [4.658, 3.676, 10.68], [7.865, 1.087, 9.934], [8.797, 4.752, 7.335], [5.448, 7.4, 8.74], [1.039, 5.758, 9.489], [2.145, 7.383, 7.764], [10.11, 0.345, 8.457], [6.187, 6.104, 9.689], [9.454, 7.749, 11.795], [3.619, 3.59, 9.416], [0.971, 0.713, 7.694], [4.201, 2.12, 5.699], [4.209, 0.537, 5.336], [8.827, 8.846, 5.79], [5.864, 2.638, 10.368], [8.636, -0.027, 9.099], [0.707, 1.694, 6.411], [6.186, 9.282, 5.769], [2.077, 8.446, 6.532], [9.853, 7.606, 6.1], [4.667, 9.713, 6.157], [7.09, 1.865, 11.157], [6.612, 0.863, 12.298], [10.22, 4.662, 11.396], [6.669, 4.96, 8.607], [0.854, 7.152, 8.729], [1.057, 5.533, 11.148], [7.365, 2.613, 7.404], [7.373, 6.823, 10.445], [4.688, 10.034, 7.746], [1.377, 3.436, 13.3], [1.26, 6.943, 11.904], [0.765, 8.338, 9.837], [0.963, 3.822, 15.777], [10.065, 7.369, 7.726], [2.804, 2.816, 5.126], [7.881, 3.848, 8.321], [5.254, 9.651, 10.327], [9.492, 3.227, 11.063], [1.689, 9.894, 7.136], [1.978, 3.761, 7.402], [2.466, 4.877, 11.559], [5.416, 9.719, 13.965], [3.549, 8.567, 5.856], [7.71, 10.076, 7.793], [10.689, 4.022, 14.375], [2.872, 4.01, 12.894], [2.926, 2.761, 8.271], [8.186, 3.61, 5.107], [1.425, 3.113, 6.017], [9.965, 5.442, 14.318], [8.069, 8.146, 11.134], [7.048, 8.755, 12.169], [6.799, 9.992, 13.235], [8.903, 3.472, 9.476], [8.002, 3.062, 11.755], [0.47, 8.304, 11.515], [9.304, 6.249, 5.363], [7.235, 2.443, 5.781], [7.643, 9.903, 6.182], [7.726, 0.898, 5.491], [5.157, 5.261, 10.612], [3.97, 3.085, 12.013], [0.268, 4.088, 5.447], [0.856, 7.983, 5.548], [8.825, 4.504, 23.529], [7.341, 0.721, 16.511], [2.281, 2.752, 23.153], [7.334, 4.599, 16.568], [8.823, 1.005, 23.525], [0.809, 9.753, 21.768], [10.196, 8.002, 22.054], [10.025, 4.478, 19.933], [4.567, 9.601, 17.703], [0.807, 2.754, 21.766], [5.734, 1.014, 17.802], [2.412, 8.121, 15.678], [7.558, 7.683, 19.309], [3.532, 9.76, 21.57], [2.246, 8.026, 19.272], [2.282, 9.753, 23.155], [2.282, 6.251, 23.149], [7.532, 6.252, 23.157], [1.998, 0.914, 19.702], [8.655, 2.943, 19.53], [4.948, 8.004, 22.052], [3.217, 9.753, 19.366], [3.576, 8.004, 23.521], [8.63, 9.531, 19.553], [8.963, 6.283, 19.507], [4.682, 1.21, 16.139], [7.528, 2.752, 23.154], [8.205, 10.117, 14.06], [0.588, 0.927, 18.14], [6.032, 4.454, 18.185], [1.133, 1.003, 23.581], [10.044, 8.207, 15.883], [3.576, 4.502, 23.52], [10.195, 1.003, 22.054], [8.732, 9.754, 16.045], [6.384, 8.006, 23.582], [6.058, 2.751, 21.764], [4.724, 8.082, 19.899], [9.671, 1.008, 19.873], [1.884, 9.957, 17.593], [3.298, 2.729, 19.433], [3.534, 6.254, 21.566], [2.225, 6.221, 17.629], [6.06, 6.254, 21.767], [4.943, 1.002, 22.054], [1.135, 4.505, 23.579], [9.966, 8.001, 19.998], [8.783, 9.753, 21.57], [7.531, 9.753, 23.154], [10.194, 4.503, 22.054], [8.826, 8.003, 23.527], [5.999, 8.192, 18.173], [1.135, 8.0, 23.58], [3.414, 6.289, 19.312], [1.257, 7.99, 17.125], [7.027, 2.502, 18.456], [7.279, 8.221, 16.537], [6.858, 10.045, 18.831], [2.371, 0.983, 14.5], [8.782, 6.253, 21.571], [0.81, 6.252, 21.76], [6.384, 4.502, 23.578], [1.996, 2.451, 17.781], [4.833, 4.474, 19.937], [4.947, 4.502, 22.05], [6.382, 1.002, 23.58], [3.529, 2.748, 21.567], [3.574, 1.004, 23.53], [5.119, 6.306, 17.995], [8.78, 2.756, 21.57], [9.692, 9.819, 17.94], [6.062, 9.754, 21.761], [4.308, 5.584, 6.875], [3.704, 9.857, 15.408], [3.627, 4.367, 14.224], [0.86, 4.498, 17.927], [2.359, 4.509, 19.582], [7.589, 4.765, 19.42], [9.77, 2.681, 17.895], [3.13, 2.759, 15.764], [10.374, 1.955, 11.359], [9.814, 6.197, 17.687], [9.571, 2.846, 14.166], [8.628, 6.414, 15.799], [10.112, 0.772, 15.883], [0.319, 0.966, 13.615], [4.634, 1.043, 19.697], [4.56, 3.085, 17.791], [3.47, 0.278, 11.911], [8.429, 2.564, 16.088]]}, "run_times": ["melt and quench of 2 cells with the learned potential PET-MAD, 64 runs (162 atoms): 2,958 to 5,435 s each on 4 vCPUs (AMD EPYC, Intel Xeon).", "r²SCAN relaxation in VASP, 127 runs (162 atoms): 1,085 to 6,194 s each on 16 vCPUs (AMD EPYC, Intel Xeon).", "HSE06 single point in VASP, 4 runs (162 atoms): 1,265 to 1,934 s each on 16 vCPUs (AMD EPYC, Intel Xeon)."]}